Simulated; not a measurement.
{"material": "amorphous SiO₂/largely crystalline HfO₂ with an oxide layer of Pr, at 3.6×10¹⁴ cations/cm²", "family": "thinner and thicker dipole layers between amorphous silica and largely crystalline hafnia", "design": {"dopant": "Pr", "codopant": null, "share": 50, "cations": 4}, "added_cations_1e14_per_cm2": {"Pr": 3.63}, "method": "Learned potentials made this structure. NEP89 quenched the two films, and PET-MAD relaxed them, and then, with every mass set to 25 u, melted the middle of the stack at 5000 K, held it at 3200 K for 4.5 ps, cooled it to 1400 K in 9 ps and then to 100 K, and relaxed it. r²SCAN in our DFT code at 500 eV (PAW, Γ point, dipole correction) then relaxed it for up to 12 steps, towards 0.12 eV/Å. Atoms tagged 0 stayed where the potentials put them, and those tagged 2 moved as one body. The undoped stacks' and crystalline oxides' values were calculated beforehand in our DFT code, with the same PAW files. A threshold shift is the vacuum step of a blank, which is the same stack with a layer of HfO₂, less this stack's. The learned potential is poor for open 4f shells, so it melted La in place of Pr, and only the DFT relaxation tells the two apart. There Pr is trivalent, with its 4f electrons held in the core, so their levels are left out of the gap. The blank's layer has as many cations as this one. What HSE06 adds to the blank is taken from a blank with eight. No cell was tested for whether bonds still join the silica to the hafnia.", "check_against_measurements": "At this dose the method failed its check. With La, Al and Y, mean shifts from the blank were 0.165 V off, where predicting no shift gives 0.166, though the three came out in the measured order. From the stack with no layer, which wasn't the check's zero, they were 0.05 V off. The measured values were interpolated or scaled from other doses, and the other elements and quantities are unchecked at this one. No measured shift was compared for Pr.", "limits": "There is no silicon channel, gate metal or fixed charge, and the layer was put at the interface by hand. The potentials have no explicit long-range electrostatics. PET-MAD's energies favour large dipoles more than r²SCAN's do, so it probably exaggerates differences between layers. The slab's free faces can set its gap. The melt's height is fixed by an assumed volume for each oxide, which the added thickness mostly repeats.", "note": "This is one small glass. Its step scatters from glass to glass by 0.6 to 1.2 V, depending on the layer, so only the mean of many is a prediction. A state's shares are as our DFT code divides it among the atoms, and another division would give other shares.", "caution": "Some of these results are doubtful; see the notes after them.", "zero_of_the_shifts": "The blank only adds HfO₂ to HfO₂, which should shift nothing, yet its vacuum step lies 0.21 ± 0.05 V from that of the stack with no layer, for an unknown cause. So the zero of these shifts is unsure by about that much, and those from the blank were mostly more negative than the measured ones.", "threshold_shift_of_all_cells_V": {"mean": -0.309, "standard_error": 0.072, "cells": 127, "mean_from_the_stack_with_no_layer": -0.095}, "r2SCAN": {"vacuum_step_hafnia_less_silica_eV": 0.049, "slab_gap_eV": 3.852, "highest_filled_state_shares": {"O": 0.95, "Si": 0.0, "Hf": 0.05, "Pr": 0.0}, "lowest_empty_state_shares": {"O": 0.61, "Si": 0.22, "Hf": 0.01, "Pr": 0.16}, "threshold_shift_V": -2.04, "largest_force_left_eV_per_angstrom": 0.533, "dopants": {"Pr": {"effective_coordination_number": 5.31, "oxygen_bond_angstrom": 2.406, "share_of_its_oxygens_on_Si": 0.89, "share_of_its_oxygens_on_Hf": 0.28}}, "Si_O_Si_bridges": 40, "oxygens_on_one_Si": 16, "O_O_bonds": 0}, "structure_from_the_learned_potentials": {"cell_angstrom": [10.5, 10.5, 28.0], "elements": "O O O Si O Si O Si O O O Si Si O Si O Si O O Si O O O Si Si O O O Si Si O Si O Si O Si O Si O Si O O Si O Si O O O O Si O O O O O O O O O O Si O Si O Si O O O O O Si O Hf Hf O Hf O O O O O O Hf O Hf Hf O Hf O Hf O O O O O Hf Hf Hf O O Hf O Hf O O O O Hf Hf O O O Hf O O O Hf O O Hf O O O Hf O O O O O O Hf O Hf O O O Hf O O Hf O O Hf O O O O O Pr Pr Pr O O Pr", "tags": "1110100110100011111010010000001110010101011001001011010100111100100011102221121221221211112211121112121211212121221211222122212121112122121212211111111111", "positions_angstrom": [[2.224, 5.615, 9.769], [5.045, 0.13, 15.791], [4.717, 0.246, 9.894], [3.048, 6.274, 8.488], [5.815, 5.89, 9.988], [3.704, 4.766, 6.023], [3.866, 1.414, 7.533], [2.548, 9.494, 11.686], [9.672, 0.884, 11.97], [5.513, 8.206, 5.408], [5.851, 3.408, 11.177], [8.765, 9.824, 6.341], [5.03, 0.634, 8.35], [2.208, 0.648, 5.584], [1.474, 7.45, 13.877], [4.058, 8.86, 11.578], [5.654, 7.205, 9.044], [6.447, 10.081, 11.846], [8.49, 1.502, 9.881], [8.962, 6.721, 6.532], [0.592, 8.017, 15.105], [8.94, 5.704, 7.812], [10.147, 10.12, 5.496], [0.74, 4.616, 13.061], [7.987, 1.631, 8.327], [7.657, 6.452, 5.561], [0.04, 3.918, 8.969], [5.44, 9.821, 7.459], [5.764, 9.775, 5.852], [8.961, 4.293, 8.608], [2.96, 6.912, 14.189], [5.316, 9.506, 10.809], [0.662, 1.044, 9.627], [3.611, 1.467, 5.933], [2.461, 5.691, 5.42], [9.021, 3.129, 15.066], [8.666, 0.412, 7.531], [9.779, 0.61, 10.406], [1.766, 6.825, 7.667], [0.883, 9.961, 9.191], [6.324, 6.992, 7.606], [7.977, 4.338, 9.887], [7.088, 8.958, 12.903], [6.371, 1.542, 8.4], [6.106, 6.777, 6.0], [2.378, 3.121, 10.274], [8.414, 3.063, 7.678], [5.112, 5.533, 5.597], [1.99, 9.278, 10.143], [1.471, 6.856, 6.058], [6.156, 8.482, 9.878], [9.881, 9.568, 9.821], [4.819, 0.511, 5.256], [2.658, 0.52, 12.152], [8.879, 8.308, 6.937], [6.232, 7.625, 13.028], [3.632, 4.993, 7.643], [3.628, 3.132, 5.61], [5.993, 7.951, 15.687], [1.585, 8.662, 12.745], [6.223, 9.55, 15.627], [7.449, 5.106, 12.185], [1.202, 9.896, 6.003], [1.726, 8.403, 5.523], [6.66, 4.773, 10.802], [1.096, 9.805, 7.607], [4.09, 7.516, 8.686], [7.354, 10.024, 5.524], [9.429, 0.959, 18.509], [8.617, 8.458, 12.83], [1.277, 4.264, 10.044], [10.402, 6.494, 5.79], [4.076, 9.51, 22.31], [9.332, 9.505, 22.322], [5.222, 0.757, 22.744], [5.609, 1.035, 17.521], [1.795, 4.15, 19.068], [0.296, 2.505, 20.925], [0.431, 4.37, 11.476], [5.548, 6.009, 20.925], [5.218, 4.26, 22.739], [9.309, 7.914, 18.71], [4.072, 6.007, 22.309], [8.078, 2.505, 20.739], [0.333, 7.972, 17.273], [1.413, 0.757, 21.207], [4.599, 2.875, 17.46], [5.56, 7.147, 17.465], [1.698, 9.651, 17.023], [6.024, 4.095, 16.425], [0.299, 9.507, 20.927], [8.073, 6.009, 20.738], [1.514, 7.924, 18.955], [9.639, 9.579, 16.841], [6.944, 4.27, 19.044], [1.408, 7.756, 21.203], [3.335, 5.181, 15.052], [2.95, 2.463, 18.645], [8.554, 1.777, 14.315], [2.782, 0.762, 22.682], [2.823, 9.501, 18.664], [10.475, 7.752, 22.737], [0.598, 4.304, 17.476], [5.218, 7.758, 22.74], [7.18, 5.812, 16.923], [4.099, 0.689, 18.734], [8.036, 0.758, 22.7], [8.39, 5.997, 18.612], [4.073, 2.507, 22.312], [1.674, 2.507, 17.126], [2.821, 6.004, 20.72], [7.134, 9.847, 14.317], [1.409, 4.255, 21.205], [2.827, 9.518, 20.722], [1.762, 5.138, 16.13], [5.553, 9.51, 20.93], [8.249, 2.67, 18.663], [6.826, 7.56, 19.0], [2.778, 4.258, 22.678], [9.33, 2.503, 22.322], [0.293, 6.004, 20.922], [0.582, 1.006, 15.194], [8.033, 7.758, 22.695], [6.664, 4.258, 21.221], [10.475, 4.254, 22.739], [6.924, 0.82, 19.121], [2.826, 2.505, 20.721], [10.0, 3.881, 13.88], [2.779, 7.759, 22.672], [1.623, 0.81, 19.067], [8.354, 9.706, 18.555], [7.715, 4.114, 14.99], [9.327, 6.003, 22.321], [4.312, 8.506, 17.957], [8.032, 4.256, 22.695], [8.082, 9.515, 20.739], [0.517, 0.798, 17.109], [10.479, 0.754, 22.742], [4.959, 3.989, 14.736], [6.668, 0.758, 21.224], [9.512, 4.232, 18.871], [5.552, 2.507, 20.931], [6.663, 7.758, 21.222], [0.548, 6.215, 13.291], [4.525, 5.578, 16.757], [7.07, 2.407, 16.996], [2.247, 4.125, 13.444], [6.999, 9.872, 17.049], [9.949, 10.126, 14.062], [7.822, 6.368, 14.037], [8.029, 2.609, 12.265], [9.661, 3.021, 16.549], [10.009, 6.077, 17.179], [3.592, 2.555, 11.944]]}, "structure_after_r2SCAN": {"cell_angstrom": [10.5, 10.5, 28.0], "elements": "O O O Si O Si O Si O O O Si Si O Si O Si O O Si O O O Si Si O O O Si Si O Si O Si O Si O Si O Si O O Si O Si O O O O Si O O O O O O O O O O Si O Si O Si O O O O O Si O Hf Hf O Hf O O O O O O Hf O Hf Hf O Hf O Hf O O O O O Hf Hf Hf O O Hf O Hf O O O O Hf Hf O O O Hf O O O Hf O O Hf O O O Hf O O O O O O Hf O Hf O O O Hf O O Hf O O Hf O O O O O Pr Pr Pr O O Pr", "tags": "1110100110100011111010010000001110010101011001001011010100111100100011102221121221221211112211121112121211212121221211222122212121112122121212211111111111", "positions_angstrom": [[2.218, 5.646, 9.763], [5.226, 1.194, 15.345], [4.734, 0.25, 9.868], [3.048, 6.274, 8.488], [5.813, 5.957, 9.999], [3.704, 4.766, 6.023], [3.866, 1.414, 7.533], [2.69, 9.808, 11.634], [9.88, 1.182, 11.923], [5.513, 8.206, 5.408], [5.97, 3.63, 11.41], [8.765, 9.824, 6.341], [5.03, 0.634, 8.35], [2.208, 0.648, 5.584], [1.428, 7.928, 13.687], [4.094, 8.946, 11.595], [5.655, 7.256, 9.038], [6.492, 10.18, 11.777], [8.502, 1.533, 9.883], [8.962, 6.721, 6.532], [0.498, 8.492, 14.888], [8.94, 5.704, 7.812], [10.147, 10.12, 5.496], [0.791, 5.0, 12.982], [7.987, 1.631, 8.327], [7.657, 6.452, 5.561], [0.04, 3.918, 8.969], [5.44, 9.821, 7.459], [5.764, 9.775, 5.852], [8.961, 4.293, 8.608], [2.926, 7.446, 13.966], [5.355, 9.564, 10.807], [0.645, 1.206, 9.474], [3.611, 1.467, 5.933], [2.461, 5.691, 5.42], [8.974, 3.651, 15.012], [8.666, 0.412, 7.531], [9.861, 0.739, 10.395], [1.766, 6.825, 7.667], [0.961, 10.116, 9.172], [6.324, 6.992, 7.606], [7.942, 4.346, 9.852], [7.256, 9.23, 12.884], [6.371, 1.542, 8.4], [6.106, 6.777, 6.0], [2.372, 3.218, 10.481], [8.414, 3.063, 7.678], [5.112, 5.533, 5.597], [2.177, 9.611, 10.075], [1.471, 6.856, 6.058], [6.176, 8.521, 9.868], [10.024, 9.675, 9.909], [4.819, 0.511, 5.256], [2.998, 0.784, 12.148], [8.879, 8.308, 6.937], [6.582, 7.823, 13.194], [3.632, 4.993, 7.643], [3.628, 3.132, 5.61], [5.367, 8.947, 15.403], [1.52, 9.133, 12.581], [6.128, 10.356, 15.332], [7.723, 5.417, 12.045], [1.202, 9.896, 6.003], [1.726, 8.403, 5.523], [6.733, 4.953, 10.854], [1.096, 9.805, 7.607], [4.09, 7.516, 8.686], [7.354, 10.024, 5.524], [9.388, 1.617, 18.305], [8.822, 8.922, 12.685], [1.283, 4.298, 10.074], [10.402, 6.494, 5.79], [4.054, 10.285, 22.074], [9.311, 10.28, 22.086], [5.201, 1.532, 22.508], [5.626, 1.847, 17.253], [1.795, 4.911, 18.83], [0.275, 3.28, 20.69], [0.361, 4.56, 11.455], [5.527, 6.784, 20.689], [5.197, 5.035, 22.504], [9.34, 8.649, 18.524], [4.051, 6.782, 22.074], [8.057, 3.28, 20.504], [0.314, 8.668, 17.101], [1.392, 1.532, 20.972], [4.659, 3.698, 17.366], [5.567, 8.04, 17.151], [1.653, 10.341, 16.778], [6.103, 4.917, 16.335], [0.278, 10.282, 20.691], [8.052, 6.784, 20.503], [1.477, 8.661, 18.752], [9.578, 10.259, 16.584], [6.944, 5.052, 18.71], [1.387, 8.531, 20.968], [3.399, 5.826, 14.971], [2.963, 3.215, 18.424], [8.469, 2.33, 14.245], [2.761, 1.537, 22.447], [2.779, 10.24, 18.444], [10.454, 8.526, 22.502], [0.59, 5.007, 17.283], [5.197, 8.532, 22.505], [7.202, 6.742, 16.656], [4.046, 1.407, 18.336], [8.015, 1.532, 22.465], [8.37, 6.757, 18.383], [4.052, 3.282, 22.076], [1.712, 3.241, 16.889], [2.8, 6.778, 20.485], [7.295, 10.283, 14.186], [1.388, 5.03, 20.969], [2.806, 10.293, 20.487], [1.742, 5.857, 15.931], [5.532, 10.285, 20.695], [8.291, 3.372, 18.454], [6.88, 8.42, 18.746], [2.758, 5.033, 22.443], [9.309, 3.278, 22.086], [0.272, 6.779, 20.686], [0.566, 1.713, 14.99], [8.012, 8.533, 22.46], [6.642, 5.033, 20.986], [10.454, 5.029, 22.504], [6.884, 1.564, 18.871], [2.805, 3.28, 20.486], [10.017, 4.384, 13.842], [2.758, 8.534, 22.437], [1.595, 1.578, 18.835], [8.262, 10.365, 18.325], [7.827, 4.806, 15.005], [9.306, 6.778, 22.085], [4.257, 9.097, 18.075], [8.011, 5.031, 22.46], [8.061, 10.29, 20.504], [0.501, 1.543, 16.907], [10.458, 1.529, 22.507], [4.979, 4.597, 14.69], [6.647, 1.533, 20.989], [9.504, 4.977, 18.664], [5.531, 3.282, 20.696], [6.642, 8.533, 20.986], [0.544, 6.63, 13.081], [4.561, 6.391, 16.569], [7.115, 3.158, 16.796], [2.296, 4.589, 13.381], [6.839, 10.485, 16.83], [9.899, 10.602, 14.097], [8.477, 6.721, 13.788], [8.392, 3.001, 12.074], [9.685, 3.568, 16.469], [9.988, 6.782, 16.959], [3.717, 2.904, 12.234]]}, "notes_on_the_results": {"known_limit": "Where our DFT code holds a lanthanide's 4f shell in the core, it uses pslibrary's PAW files with an added f projector. That projector was set by agreement with VASP, so a repeat in VASP isn't wholly independent. "}, "run_times": ["melt and quench of 2 cells with the learned potential PET-MAD, 64 runs (154 atoms): 2,975 to 7,373 s each on 4 vCPUs (AMD EPYC, Intel Xeon).", "r²SCAN relaxation in our DFT code, 128 runs (154 atoms): 126 to 710 s each on 16 vCPUs (AMD EPYC, Intel Xeon).", "HSE06 single point in our DFT code, 4 runs (154 atoms): 412 to 942 s each on 16 vCPUs (AMD EPYC, Intel Xeon)."]}